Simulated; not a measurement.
{"defect": "a vacancy of O", "passivant": "H", "place": "1.0 Å into the β-Ga₂O₃ from interface 1, β-Ga₂O₃(-201) under amorphous SiO₂", "stack": "amorphous SiO₂ on β-Ga₂O₃(-201)", "series": ["the passivants of one O vacancy (at O124, a vacancy of O) in a stack of amorphous SiO₂ on β-Ga₂O₃(-201), by the passivant"], "model": "The clean cell has 249 atoms and is 10.6 × 10.6 Å in the plane. It repeats 14 Å of β-Ga₂O₃ and 13 Å of amorphous SiO₂, with no vacuum. The periodic stack has 14 Å of β-Ga₂O₃(-201), at its own lattice, and 13 Å of amorphous SiO₂, with two abrupt interfaces and no hydrogen. The glass was melted and quenched between the crystal's faces, with springs to keep the crystal whole, on the learned potential NEP89, and then annealed on the learned potential PET-MAD, while a restraint kept the layers from polarising along the normal. This one was chosen from 8 that r²SCAN relaxed, by their energies, gaps, built-in fields and odd coordinations. r²SCAN aged it by keeping whichever of 210 local disturbances lowered it, and relaxed its atoms and its period. In r²SCAN its highest filled orbital is a tail state, mostly on one O atom. It is one model of many possible local structures. In HSE06 the clean stack has filled states on O up to 0.4 eV over the crystal's valence edge, which can take a hole from a defect.", "method": "Plane-wave PAW DFT in our DFT code, with waves that fade out about a cutoff of 510 eV and end at 561, the one k-point (¼, ¼, ¼) and 0.01 eV of Gaussian smearing. The meta-GGA r²SCAN and the screened hybrid HSE06 each relaxed all the atoms, at a fixed lattice. The learned potential PET-MAD, which knows no charge, relaxed 52 starts of the bare defect and 44 with the passivant, and proposed their forms. Rough neutral single points, and then the relaxed states' orbitals, suggested which charges could be stable with the Fermi level between about -0.9 and 5.8 eV on HSE06's scale below. No charge past ±4 was tried, nor past ±2 in a cell that differs from the clean one only by an O atom or an added H. r²SCAN relaxed the likeliest forms, and any that were built by rule, with the charge +2, +1 or 0 when bare and +3, +2, +1 or 0 with the passivant. In each charge that the bare defect or the passivated one held, it also relaxed any new form among the lowest two that another learned potential found from those forms and 32 or more distortions. For the bare and the passivated defect that search had two rounds, whose starts and forms are counted together, repeats included. The second had more and other distortions, and handed up to twice as many forms to r²SCAN. Since the first binding energies suggested that the two cells had settled differently, each was then also started from the other's stable states, with the passivant taken out or put in as ions. At the last, a form in which the passivant had left the vacancy also counted if its charge lay at either of them. Where the passivant lay over 1.2 Å above or below the vacancy, and the fitted dipole put the charge towards that, the model of the images was centred where that dipole was least, of five points from one to the other. At the last, one or more charges were also relaxed from the next charge's atoms. In the end, in the model of the images, one Gaussian and its dipole were replaced, unless that gave a lower energy, by three Gaussian charges of either sign, at the defect's centre and 4 Å above and below it, which add up to its own and are fitted to the far atoms' potential. The forms were then ranked again. HSE06 relaxed the lowest of them, and further starts. Each charge's lowest state was then solved again with a free spin and a search for lower electronic states. A charge counts only if it stays at the defect, and its periodic images are removed by this study's own solution of Komsa and Pasquarello's model for layered dielectrics. The single points are only of the charges that HSE06 holds. So small a cell can't show a shallow level. A layer's band edges are calculated apart, in the same functional on a k-mesh, and lined up by the potential at its inner atoms. They are the bulk material's, and lack a thin layer's confinement, though a monolayer's are those of the lone sheet. A crystal's have r²SCAN's shift from spin–orbit coupling, which nothing else has, and a glass's lie in the tails of its bands. No energy has vibrations or temperature.", "known_errors": "Against 10 measured activation energies of H₂'s reaction with dangling bonds and of the H's loss, with zero-point terms, HSE06 was 0.35 eV off on average (16% of their size). That missed our marks, but beat predicting no change between like cases. The others' mean misses were: HISS 0.36 eV (17%), r²SCAN 0.39 eV (18%). At the Si and Ge of a channel, its barriers counted from H₂ in the gas were on average 0.33 eV too low (21%), and its energies to free an H atom 0.48 eV too high (18%). Some of the measured barriers count from H₂ dissolved in the oxide, which could move that first error by 0.1 eV (6%) either way. Those are all in Si, SiGe, SiC or SiO₂, and no other material's, passivant's or step's energy was checked. r²SCAN's anharmonic X–H stretches were on average 2.6% from 12 measured ones, some of them on free surfaces. That failed our check, as it did no better between like cases than predicting no change. Against 10 measured levels of dangling bonds at Si and SiC under SiO₂, HSE06 was 0.58 eV off on average (28% of the gap). That failed our check, as it did no better between like cases than predicting no change. On Si its +1/0 levels were on average 0.31 eV too low (28%), and its 0/−1 levels 0.13 eV too high (12%). On SiC those of a C adatom over a second-layer C, which may not be the measured centre, were 2.01 eV too high (62%). Against 46 measured levels of main-group defects in bulk crystals, placed in the middle of such stacks' channels, HSE06 gave a value for 43, and was 0.13 eV off on average (7% of the gap). That missed our marks, but beat predicting no change between like cases. Against 24 measured levels of transition metals placed likewise, HSE06 was 0.18 eV off on average (13% of the gap). That passed our check. Against 9 measured levels in insulators, which are less surely assigned, HSE06 gave a value for 7, and was 0.54 eV off on average (8% of the insulator's calculated gap), mostly too low. That missed our marks, but beat predicting no change between like cases. Against 36 measured valence offsets at insulators, HSE06 was 0.73 eV off on average (36% of their size), mostly too low. That missed our marks, but beat predicting no change between like cases. HSE06's isotropic hyperfine couplings were a median of 22% from 9 measured ones. That missed our marks, but beat predicting no change between like cases. This stack's HSE06 barrier for holes from β-Ga₂O₃ into amorphous SiO₂, as a mean over its interfaces, is 0.39 eV (39%) under the median of 3 laboratories' measurements, which span 0.8 eV. A 4×4 k-mesh moved r²SCAN's formation energies of seven defects by up to 0.03 eV (about 1%) in a stack on Si that is 12 Å wide, and a Si vacancy's by 0.18 eV (about 5%) in one of 11 Å. The search for forms had one round unless the method says two, and it can miss a lower one, above all in a glass. After one round, a harder search put some charge over 0.1 eV lower in r²SCAN in 18 of 70 random defects, by 0.55 eV on average (19% of those formation energies) and up to 1.3. After two, a third round did so in 8 of 50 others, by 0.47 eV on average (23% of those formation energies) and up to 1.0. A state with fewer than two unpaired electrons had our DFT code's light search for lower electronic states, and its standard one lowered none of 180 such states. In 139 defects, VASP's r²SCAN levels on the same structures differed by 0.02 eV on average (0.8% of the first layer's HSE06 gap). In 73 cases drawn at random, a wider search from another seed found a passivated form over 0.1 eV lower in r²SCAN for 21, by up to 3.44 eV (74% of its binding energy). In 69 cases, VASP's r²SCAN binding energy on the same structures differed by 0.03 eV on average (0.5%).", "notes": ["In HSE06's charge +3 the passivant has left the vacancy's neighbours, and bonds only to O137. That charge's energies and levels are those of the open vacancy with the passivant beside it.", "In HSE06's charge +2 the passivant has left the vacancy's neighbours, and bonds only to O137. That charge's energies and levels are those of the open vacancy with the passivant beside it.", "The lone interstitial: In HSE06's charge +1 it brings the new bond O230–H250. In HSE06's charge −1 it brings the new bonds Ga56–O245, Si167–H250 and Si175–O210."], "conventions": "Edges, levels and orbitals count from each functional's own valence edge of β-Ga₂O₃, where that layer comes nearest to the bare defect, though a lone interstitial inside that layer counts from the edge at its own place. A built-in field makes that edge vary with depth, which moves any energy that changes the charge. A binding energy is what it takes to remove the passivant, and a reaction energy is negative where passivation gives energy off. An energy at an edge or at mid-gap has the Fermi level there in β-Ga₂O₃, and each defect in its lowest held charge. Atoms keep their numbers in the clean stack, added ones follow those, and z runs across the layers. Each near atom is at its periodic image nearest the defect, so a bond may cross the cell's edge. An IAO charge is an atom's charge in our DFT code's intrinsic atomic orbitals.", "band_edges_eV": {"HSE06": {"β-Ga₂O₃": {"valence": 0.0, "conduction": 4.19}, "amorphous SiO₂": {"valence": -0.86, "conduction": 6.62}}, "HISS": {"β-Ga₂O₃": {"valence": 0.0, "conduction": 5.35}, "amorphous SiO₂": {"valence": -0.9, "conduction": 7.64}}, "TASK": {"β-Ga₂O₃": {"valence": 0.0, "conduction": 4.22}, "amorphous SiO₂": {"valence": -0.95, "conduction": 7.54}}, "r²SCAN": {"β-Ga₂O₃": {"valence": 0.0, "conduction": 3.02}, "amorphous SiO₂": {"valence": -0.86, "conduction": 5.5}}, "G₀W₀ from HSE06, in the bulk crystal, on HSE06's scale, with no like correction to the defect's levels": {"known_error": "G₀W₀'s edges aren't shown to be better than the hybrids'. It has no vertex terms or vibrations, its gap of Si is 1.41 eV, or 26% over the 1.12 measured at room temperature, and a start from r²SCAN made seven crystals' gaps 6 to 15% narrower.", "β-Ga₂O₃": {"valence": -1.09, "conduction": 4.38}}}, "binding_energy_eV": {"against a free H atom": {"with both in charge +2": {"HSE06": 1.45, "HISS": 1.28, "r²SCAN": 1.58}, "with both in charge +1": {"HSE06": 3.95, "HISS": 4.09, "r²SCAN": 4.02}, "at the valence edge": {"HSE06": 4.84, "HISS": 5.45, "r²SCAN": 4.0}, "at mid-gap": {"HSE06": 2.74, "HISS": 2.77, "r²SCAN": 2.72}, "at the conduction edge": {"HSE06": 2.99, "HISS": 2.78, "r²SCAN": 3.37}}, "against interstitial H, as found at one place 5.9 Å into the amorphous SiO₂": {"at the valence edge, where HSE06 gives that the charge +1": {"HSE06": -0.13, "r²SCAN": -0.12}, "at mid-gap, where HSE06 gives that the charge +1": {"HSE06": -0.13, "r²SCAN": 0.11}, "at the conduction edge, where HSE06 gives that the charge −1": {"HSE06": 0.47, "r²SCAN": 0.99}}}, "reaction_energy_at_mid-gap_eV": {"exchanging atoms with H₂ molecules": {"HSE06": -0.48, "HISS": -0.51, "r²SCAN": -0.39}}, "effect on the gap of β-Ga₂O₃": {"bare, it has a deep level in the gap; with the passivant, it has a deep level in the gap, but in charge +3 the passivant has left the vacancy": ["HSE06", "HISS", "TASK", "r²SCAN"]}, "lowest_held_charges_as_the_Fermi_level_rises_through_that_gap": {"bare": {"HSE06": ["+2", "0"], "HISS": ["+2", "0"], "TASK": ["+2", "0"], "r²SCAN": ["+2", "0"]}, "passivated": {"HSE06": ["+3", "+1"], "HISS": ["+3", "+1"], "TASK": ["+3", "+1"], "r²SCAN": ["+3", "+1"]}}, "charge_transition_levels_eV": {"bare": {"+2/+1, which are never the lowest together in HSE06": {"HSE06": 3.74, "HISS": 4.52, "TASK": 3.34, "r²SCAN": 2.81}, "+2/0": {"HSE06": 3.49, "HISS": 4.28, "TASK": 2.92, "r²SCAN": 2.59}, "+1/0, which are never the lowest together in HSE06": {"HSE06": 3.24, "HISS": 4.04, "TASK": 2.49, "r²SCAN": 2.37}}, "passivated": {"+3/+2, which are never the lowest together in HSE06": {"HSE06": 3.38, "HISS": 4.17, "TASK": 2.91, "r²SCAN": 2.43}, "+3/+1": {"HSE06": 2.32, "HISS": 2.94, "TASK": 1.5, "r²SCAN": 1.4}, "+2/+1, which are never the lowest together in HSE06": {"HSE06": 1.25, "HISS": 1.7, "TASK": 0.1, "r²SCAN": 0.37}}}, "agreement_of_the_functionals": {"spread_of_the_binding_energy_at_mid-gap": "0.05 eV, or 2% of HSE06's binding energy", "all_give_the_reaction_with_the_elements_one_sign": true}, "bare_at_mid-gap_in_HSE06": [{"charge": "+2", "net_spin_moment_mu_B": 0, "atoms": [{"atom": "Si165", "bonds_angstrom": {"O189": 1.602, "O235": 1.604, "O227": 1.615, "O187": 1.778}, "bond_angles_degrees": [101.6, 107.7, 108.2, 108.9, 113.4, 116.2], "iao_charge": 1.85, "iao_charge_in_the_clean_stack": 1.83}, {"atom": "Ga46", "bonds_angstrom": {"O108": 1.852, "O113": 1.92, "O142": 1.93, "O102": 2.018, "O129": 2.09}, "iao_charge": 1.14, "iao_charge_in_the_clean_stack": 1.12}, {"atom": "Ga53", "bonds_angstrom": {"O95": 1.834, "O138": 1.843, "O116": 1.919, "O137": 1.943, "O113": 2.234}, "iao_charge": 1.14, "iao_charge_in_the_clean_stack": 1.12}, {"atom": "Ga47", "bonds_angstrom": {"O103": 1.837, "O125": 1.855, "O116": 1.984, "O102": 2.016, "O144": 2.084}, "iao_charge": 1.13, "iao_charge_in_the_clean_stack": 1.12}, {"atom": "Ga59", "bonds_angstrom": {"O149": 1.767, "O141": 1.814, "O137": 1.837, "O224": 2.299}, "bond_angles_degrees": [78.4, 88.3, 107.5, 109.7, 125.2, 149.9], "iao_charge": 1.18, "iao_charge_in_the_clean_stack": 1.16}, {"atom": "O220", "bonds_angstrom": {"Si174": 1.615, "Si182": 1.63}, "bond_angles_degrees": [137.1], "iao_charge": -0.9, "iao_charge_in_the_clean_stack": -0.84}], "distances_across_the_defect_angstrom": {"Ga53–Ga47": 3.4, "Ga46–Ga53": 3.42, "Ga46–Ga47": 3.51, "Si165–Ga46": 4.76, "Si165–Ga53": 5.0, "Si165–Ga47": 5.11}, "new_bonds_angstrom": {"Si165–O187": 1.78}, "broken_bonds_angstrom": {"Ga59–O220": 2.84}, "largest_move_of_a_host_atom_angstrom": {"within 5 Å": 1.49, "beyond": 0.57}, "included_correction_for_periodic_images_eV": 0.56}], "passivated_in_HSE06": [{"charge": "+3", "net_spin_moment_mu_B": 0, "atoms": [{"atom": "H250", "bonds_angstrom": {"O137": 0.966}, "iao_charge": 0.4}, {"atom": "Ga53", "bonds_angstrom": {"O95": 1.807, "O138": 1.828, "O116": 1.872, "O113": 2.005}, "bond_angles_degrees": [84.6, 93.3, 98.0, 106.9, 109.6, 154.2], "iao_charge": 1.14, "iao_charge_in_the_clean_stack": 1.12}, {"atom": "O137", "bonds_angstrom": {"H250": 0.966, "Ga59": 1.976, "Ga54": 2.143}, "bond_angles_degrees": [100.9, 113.8, 123.6], "iao_charge": -0.69, "iao_charge_in_the_clean_stack": -0.77}], "new_bonds_angstrom": {"O137–H250": 0.97, "Si165–O187": 1.76}, "broken_bonds_angstrom": {"Ga53–O137": 2.42}, "largest_move_of_a_host_atom_angstrom": {"within 5 Å": 1.46, "beyond": 0.43}, "included_correction_for_periodic_images_eV": 1.05, "near_atoms_angstrom": {"H250": [-2.07, 0.27, 0.14], "O227": [0.86, -1.09, 2.11], "Si165": [0.42, 0.38, 2.59], "O235": [1.1, 1.62, 1.82], "Ga47": [-0.32, -1.94, -1.84], "O137": [-2.55, 0.73, -0.56], "Ga53": [-0.91, 1.4, -2.22], "O189": [-1.2, 0.44, 2.51], "O138": [-0.38, 2.68, -1.04], "Ga46": [2.22, 0.5, -1.83], "O125": [-1.94, -2.02, -0.92], "O142": [2.92, -0.52, -0.37], "O144": [0.71, -2.89, -0.35], "O116": [-1.12, -0.37, -2.81], "O102": [1.51, -1.31, -2.36], "O129": [2.12, 2.18, -0.62], "Ga56": [2.37, -2.24, -0.76], "O113": [0.97, 1.52, -2.91], "Ga54": [-3.23, -0.92, -1.74], "Ga59": [-3.73, 2.17, 0.1], "O95": [-2.0, 2.42, -3.23]}}, {"charge": "+2", "net_spin_moment_mu_B": 1, "atoms": [{"atom": "H250", "bonds_angstrom": {"O137": 0.966}, "iao_charge": 0.41}, {"atom": "Ga53", "bonds_angstrom": {"O138": 1.857, "O95": 1.862, "O116": 1.92, "O113": 2.004}, "bond_angles_degrees": [84.9, 93.1, 97.1, 98.6, 102.4, 167.4], "iao_charge": 1.01, "iao_charge_in_the_clean_stack": 1.12}, {"atom": "O137", "bonds_angstrom": {"H250": 0.966, "Ga59": 1.93, "Ga54": 2.188}, "bond_angles_degrees": [101.9, 117.4, 122.5], "iao_charge": -0.69, "iao_charge_in_the_clean_stack": -0.77}, {"atom": "Ga59", "bonds_angstrom": {"O149": 1.762, "O141": 1.819, "O137": 1.93, "O224": 2.065}, "bond_angles_degrees": [84.8, 98.7, 98.9, 105.3, 122.8, 148.3], "iao_charge": 1.18, "iao_charge_in_the_clean_stack": 1.16}, {"atom": "O220", "bonds_angstrom": {"Si174": 1.625, "Si182": 1.642}, "bond_angles_degrees": [135.5], "iao_charge": -0.89, "iao_charge_in_the_clean_stack": -0.84}], "new_bonds_angstrom": {"Ga59–O224": 2.07, "O137–H250": 0.97, "Si165–O187": 1.78}, "broken_bonds_angstrom": {"Ga53–O137": 2.4, "Ga59–O220": 2.63}, "largest_move_of_a_host_atom_angstrom": {"within 5 Å": 1.48, "beyond": 0.37}, "hirshfeld_spins": {"Ga46": 0.17, "Ga53": 0.16, "Ga47": 0.12, "O116": 0.06}, "hyperfine_couplings_MHz": [{"atom": "Ga46", "isotope": "Ga-69", "isotropic": 990.8, "principal_values": [968.4, 969.4, 1034.7]}, {"atom": "Ga53", "isotope": "Ga-69", "isotropic": 733.5, "principal_values": [712.0, 713.8, 774.6]}, {"atom": "Ga47", "isotope": "Ga-69", "isotropic": 494.0, "principal_values": [478.8, 480.1, 522.9]}, {"atom": "O102", "isotope": "O-17", "isotropic": -139.6, "principal_values": [-151.2, -134.6, -133.1]}], "localised_orbitals": [{"eV": 2.72, "spin": "up", "filling": 1.0, "share_on_the_near_atoms": 0.45, "largest_shares": {"Ga46": 0.15, "Ga53": 0.14, "Ga47": 0.11, "O116": 0.07}}], "included_correction_for_periodic_images_eV": 0.51}, {"charge": "+1", "net_spin_moment_mu_B": 0, "atoms": [{"atom": "H250", "bonds_angstrom": {"Si165": 1.494}, "iao_charge": -0.23}], "new_bonds_angstrom": {"Si165–H250": 1.49}, "largest_move_of_a_host_atom_angstrom": {"within 5 Å": 0.31, "beyond": 0.27}, "included_correction_for_periodic_images_eV": 0.08}], "hydrogen's_vibrations_in_r²SCAN": {"charge": "+3", "stretches_with_only_that_bond's_atoms_moving_per_cm": [{"bond": "O137–H250", "length_angstrom": 0.97, "with_H": {"harmonic": 3697, "anharmonic_fundamental": 3525}, "with_D": {"harmonic": 2691, "anharmonic_fundamental": 2599}}], "harmonic_modes_of_its_H_with_all_other_atoms_held_per_cm": [659, 910, 3590], "their_zero_point_energy_eV": {"H": 0.32, "D": 0.226}}, "higher_forms_with_the_passivant": {"charge +3": {"HSE06": [{"eV_higher": 0.46, "net_spin_moment_mu_B": 0, "new_bonds_angstrom": {"Ga38–O71": 2.03, "Ga59–O224": 2.08, "O116–H250": 0.97, "Si165–O187": 1.77}, "broken_bonds_angstrom": {"Ga38–O116": 3.56, "Ga53–O113": 2.86}}, {"eV_higher": 0.56, "net_spin_moment_mu_B": 0, "new_bonds_angstrom": {"Ga53–O149": 2.0, "Ga59–O224": 2.04, "O116–H250": 0.98, "Si165–O187": 1.77}, "broken_bonds_angstrom": {"Ga53–O113": 3.19, "Ga53–O116": 2.98}}], "r²SCAN": [{"eV_higher": 0.46, "net_spin_moment_mu_B": 0, "new_bonds_angstrom": {"O138–H250": 0.97, "Si165–O187": 1.76}, "broken_bonds_angstrom": {"Ga52–O138": 2.74}}, {"eV_higher": 0.56, "net_spin_moment_mu_B": 0, "new_bonds_angstrom": {"Ga38–O71": 2.04, "O116–H250": 0.97, "Si165–O187": 1.77}, "broken_bonds_angstrom": {"Ga38–O116": 3.48, "Ga53–O113": 2.83}}, {"eV_higher": 0.63, "net_spin_moment_mu_B": 0, "new_bonds_angstrom": {"Ga53–O149": 2.01, "Ga59–O224": 2.04, "O116–H250": 0.99, "Si165–O187": 1.77}, "broken_bonds_angstrom": {"Ga53–O113": 3.17, "Ga53–O116": 2.93}}, {"eV_higher": 0.75, "net_spin_moment_mu_B": 0, "new_bonds_angstrom": {"O142–H250": 0.98, "Si165–O187": 1.75}, "broken_bonds_angstrom": {"Ga46–O142": 2.33}}]}, "charge +2": {"HSE06": [{"eV_higher": 0.97, "net_spin_moment_mu_B": 1, "new_bonds_angstrom": {"Ga53–O149": 2.08, "Ga59–O224": 2.05, "O116–H250": 0.98, "Si165–O187": 1.79}, "broken_bonds_angstrom": {"Ga53–O113": 3.09, "Ga53–O116": 2.87}}], "r²SCAN": [{"eV_higher": 0.94, "net_spin_moment_mu_B": 1, "new_bonds_angstrom": {"Ga53–O149": 2.07, "Ga59–O224": 2.05, "O116–H250": 0.99, "Si165–O187": 1.79}, "broken_bonds_angstrom": {"Ga53–O113": 3.1, "Ga53–O116": 2.85}}]}, "charge +1": {"HSE06": [{"eV_higher": 2.16, "net_spin_moment_mu_B": 0, "new_bonds_angstrom": {"O137–H250": 0.96, "Si165–O187": 1.8}, "broken_bonds_angstrom": {"Ga53–O137": 2.48, "Ga59–O220": 2.83}}], "r²SCAN": [{"eV_higher": 0.62, "net_spin_moment_mu_B": 0, "new_bonds_angstrom": {"Ga46–H250": 1.72, "Ga59–O104": 2.14, "Si165–O187": 1.8}, "broken_bonds_angstrom": {"Ga59–O220": 3.62}}, {"eV_higher": 1.61, "net_spin_moment_mu_B": 0, "new_bonds_angstrom": {"O137–H250": 0.98}}, {"eV_higher": 2.13, "net_spin_moment_mu_B": 0, "new_bonds_angstrom": {"O138–H250": 0.97}, "broken_bonds_angstrom": {"Ga52–O138": 2.42}}, {"eV_higher": 2.2, "net_spin_moment_mu_B": 0, "new_bonds_angstrom": {"Ga59–O104": 2.13, "O116–H250": 0.98, "Si165–O187": 1.79}, "broken_bonds_angstrom": {"Ga53–O95": 3.14, "Ga53–O113": 2.81, "Ga53–O116": 2.8, "Ga59–O220": 3.87}}, {"eV_higher": 2.23, "net_spin_moment_mu_B": 0, "new_bonds_angstrom": {"Ga53–Si165": 2.42, "O116–H250": 0.99}, "broken_bonds_angstrom": {"Ga53–O95": 3.17, "Ga53–O113": 3.22, "Ga53–O116": 2.99, "Ga59–O220": 2.85}}, {"eV_higher": 2.26, "net_spin_moment_mu_B": 0, "new_bonds_angstrom": {"O142–H250": 0.98}, "broken_bonds_angstrom": {"Ga46–O142": 2.34}}]}}, "charges_tried_and_not_held_with_the_passivant": {"r²SCAN": {"0": "an electron lay in the stack's own empty states, wholly or in part"}}, "run_times": ["r²SCAN relaxation in our DFT code (249 atoms): 51 s on 16 vCPUs (AMD EPYC).", "search of the defect's forms with the learned potential PET-MAD, 6 runs (248 to 250 atoms): 116 to 738 s each on 16 vCPUs (AMD EPYC, Intel Xeon).", "r²SCAN single point with a search for lower states in our DFT code (249 atoms): 101 s on 16 vCPUs (AMD EPYC).", "r²SCAN rough single points on the proposed forms in our DFT code, 12 runs (248 to 250 atoms): 55 to 196 s each on 16 vCPUs (AMD EPYC, AMD EPYC 9755, Intel Xeon, Intel Xeon Platinum 8488C).", "r²SCAN relaxation in our DFT code, 65 runs (248 to 250 atoms): 11 to 31 s each on one H100.", "relaxations with a learned potential, and not DFT, 15 runs (248 to 250 atoms): 4 to 17 s each on one shared H100.", "r²SCAN single point with a search for lower states in our DFT code, 10 runs (248 to 250 atoms): 12 to 15 s each on one H100.", "HSE06 relaxation in our DFT code (249 atoms): 293 s on 16 vCPUs (AMD EPYC).", "HSE06 single point with a search for lower states in our DFT code (249 atoms): 37 s on one H200.", "HSE06 relaxation in our DFT code, 13 runs (248 to 250 atoms): 15 to 39 s each on one H100.", "HSE06 single point with a search for lower states in our DFT code, 12 runs (248 to 250 atoms): 34 to 44 s each on one H100.", "HISS single point with a search for lower states in our DFT code, 7 runs (248 to 249 atoms): 49 to 61 s each on one H100.", "TASK single point with a search for lower states in our DFT code, 6 runs (248 to 249 atoms): 12 to 16 s each on one H100.", "TASK single point with a search for lower states in our DFT code (249 atoms): 143 s on 16 vCPUs (AMD EPYC).", "r²SCAN displacements of hydrogen in our DFT code (249 atoms): 803 s on 16 vCPUs (AMD EPYC 9755)."]}